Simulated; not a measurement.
{"formula": "Ag2HgGeO4", "space_group": "Fmm2", "property": "shifts of the vibrations at Γ with pressure", "method": {"name": "harmonic modes at Γ, from force constants by perturbation theory in r²SCAN, in cells with 2% less and more volume, with the shape and atoms relaxed", "program": "The DFT code, with our own scripts for the modes and their slopes", "known_error": "In our only test on a metal, Sb, the slope was nearly twice the measured one, while in 14 insulators without moments, half of 62 measured slopes, all under 10 cm⁻¹ per GPa, were met within 0.4."}, "notes": ["A Grüneisen parameter is −d ln ν/d ln V, and a slope is that times the frequency over the bulk modulus, both at zero pressure and 0 K.", "A line whose frequency is imaginary or zero is given no shift.", "Under 50 cm⁻¹ neither a Grüneisen parameter nor a slope counts as a value, since a small error in the forces can change them much.", "In our tests, two codes' Grüneisen parameters differed by up to 0.15 for lines above 170 cm⁻¹, and mostly by up to 0.4 for those from 90 to 150, and none under 90 was compared. For a line near 90 cm⁻¹ that pressure softens fast, they were −5.9 and −4.4.", "In our tests on 20 non-magnetic metals in r²SCAN, 1.5 times the k-points along each axis changed the highest line's Grüneisen parameter by 3% or less in 18, and by 10 and 14% in the other two.", "A negative frequency is an imaginary one.", "The k-points can move a metal's low modes far: in our tests a denser mesh raised one by half in one metal, and made a large imaginary one real in another.", "Wavevectors q are in the reciprocal axes of the conventional cell.", "The values leave out spin–orbit coupling.", "The remaining notes are on the crystal's structure and ground state.", "r²SCAN puts Cu's and Ag's filled d levels too high, so such a compound's gap is typically 0.8 to 1.5 eV too narrow, and can close."], "caution": "Some of these results are doubtful; see the notes after them.", "structure": {"cell": {"a": 6.661, "b": 6.844, "c": 10.677}, "sites": [["Ag", "8b", 0.25, 0.25, 0], ["Hg", "4a", 0, 0, 0.2181], ["Ge", "4a", 0, 0, 0.7631], ["O", "8c", 0, 0.201, 0.658], ["O", "8d", 0.2179, 0, 0.8548]], "relaxed_in": "r²SCAN", "starting_structure": "a calculated one from the Alexandria database"}, "values": {"highest_mode_slope_cm-1_per_GPa": 7.4, "highest_mode_gruneisen_parameter": 0.78, "least_gruneisen_parameter_of_modes_from_50_cm-1": 0.11, "modes": [{"frequency_cm-1": -18, "symmetry": "B2", "allowed_in": "Raman and infrared", "gruneisen_parameter": null, "slope_cm-1_per_GPa": null, "kinetic_energy_and_motion": "Ag 59%, Hg 34%"}, {"frequency_cm-1": 9, "symmetry": "B1", "allowed_in": "Raman and infrared", "gruneisen_parameter": null, "slope_cm-1_per_GPa": null, "kinetic_energy_and_motion": "Ag 63%, Hg 32%"}, {"frequency_cm-1": 32, "symmetry": "B2", "allowed_in": "Raman and infrared", "gruneisen_parameter": null, "slope_cm-1_per_GPa": null, "kinetic_energy_and_motion": "Ag 90%"}, {"frequency_cm-1": 39, "symmetry": "B1", "allowed_in": "Raman and infrared", "gruneisen_parameter": null, "slope_cm-1_per_GPa": null, "kinetic_energy_and_motion": "Ag 81%"}, {"frequency_cm-1": 42, "symmetry": "A1", "allowed_in": "Raman and infrared", "gruneisen_parameter": null, "slope_cm-1_per_GPa": null, "kinetic_energy_and_motion": "Hg 61%, Ge 19%"}, {"frequency_cm-1": 85, "symmetry": "A2", "allowed_in": "Raman", "gruneisen_parameter": 1.1, "slope_cm-1_per_GPa": 1.3, "kinetic_energy_and_motion": "Ag 96%"}, {"frequency_cm-1": 125, "symmetry": "B1", "allowed_in": "Raman and infrared", "gruneisen_parameter": 1.6, "slope_cm-1_per_GPa": 2.6, "kinetic_energy_and_motion": "O 38%, Ge 26%, Hg 23%; shifts GeO₄ groups"}, {"frequency_cm-1": 163, "symmetry": "B2", "allowed_in": "Raman and infrared", "gruneisen_parameter": 3.0, "slope_cm-1_per_GPa": 6.3, "kinetic_energy_and_motion": "O 45%, Ge 29%, Hg 16%"}, {"frequency_cm-1": 174, "symmetry": "A1", "allowed_in": "Raman and infrared", "gruneisen_parameter": 2.74, "slope_cm-1_per_GPa": 6.2, "kinetic_energy_and_motion": "Ag 48%, Ge 31%, O 19%"}, {"frequency_cm-1": 244, "symmetry": "B1", "allowed_in": "Raman and infrared", "gruneisen_parameter": 0.11, "slope_cm-1_per_GPa": 0.3, "kinetic_energy_and_motion": "O 84%; turns GeO₄ groups"}, {"frequency_cm-1": 255, "symmetry": "A2", "allowed_in": "Raman", "gruneisen_parameter": 0.65, "slope_cm-1_per_GPa": 2.1, "kinetic_energy_and_motion": "O 100%; turns GeO₄ groups"}, {"frequency_cm-1": 306, "symmetry": "B2", "allowed_in": "Raman and infrared", "gruneisen_parameter": 0.53, "slope_cm-1_per_GPa": 2.1, "kinetic_energy_and_motion": "O 59%, Ge 37%; bends GeO₄ groups"}, {"frequency_cm-1": 321, "symmetry": "B1", "allowed_in": "Raman and infrared", "gruneisen_parameter": 0.59, "slope_cm-1_per_GPa": 2.5, "kinetic_energy_and_motion": "O 77%, Ge 21%; bends GeO₄ groups"}, {"frequency_cm-1": 351, "symmetry": "A2", "allowed_in": "Raman", "gruneisen_parameter": 1.08, "slope_cm-1_per_GPa": 4.9, "kinetic_energy_and_motion": "O 96%; bends GeO₄ groups"}, {"frequency_cm-1": 372, "symmetry": "A1", "allowed_in": "Raman and infrared", "gruneisen_parameter": 0.48, "slope_cm-1_per_GPa": 2.3, "kinetic_energy_and_motion": "O 83%, Ge 16%; bends GeO₄ groups"}, {"frequency_cm-1": 374, "symmetry": "B2", "allowed_in": "Raman and infrared", "gruneisen_parameter": 1.54, "slope_cm-1_per_GPa": 7.5, "kinetic_energy_and_motion": "O 91%; turns GeO₄ groups"}, {"frequency_cm-1": 422, "symmetry": "A1", "allowed_in": "Raman and infrared", "gruneisen_parameter": 0.71, "slope_cm-1_per_GPa": 3.9, "kinetic_energy_and_motion": "O 96%; bends GeO₄ groups"}, {"frequency_cm-1": 652, "symmetry": "B2", "allowed_in": "Raman and infrared", "gruneisen_parameter": 0.87, "slope_cm-1_per_GPa": 7.4, "kinetic_energy_and_motion": "O 86%; stretches Ge–O antisymmetrically"}, {"frequency_cm-1": 691, "symmetry": "A1", "allowed_in": "Raman and infrared", "gruneisen_parameter": 0.91, "slope_cm-1_per_GPa": 8.2, "kinetic_energy_and_motion": "O 83%, Ge 17%; stretches Ge–O antisymmetrically"}, {"frequency_cm-1": 698, "symmetry": "B1", "allowed_in": "Raman and infrared", "gruneisen_parameter": 0.96, "slope_cm-1_per_GPa": 8.7, "kinetic_energy_and_motion": "O 80%, Ge 20%; stretches Ge–O antisymmetrically"}, {"frequency_cm-1": 733, "symmetry": "A1", "allowed_in": "Raman and infrared", "gruneisen_parameter": 0.78, "slope_cm-1_per_GPa": 7.4, "kinetic_energy_and_motion": "O 100%; stretches Ge–O symmetrically"}], "bulk_modulus_GPa": 77, "percent_change_of_axes_for_1_percent_of_volume": {"a": 0.75, "b": 0.21, "c": 0.03}}, "ground_state": {"method": "r²SCAN", "program": "dft", "energy_above_hull_meV_per_atom": 72, "magnetic_order": "none"}, "notes_on_the_results": {"notes": ["If it's really a metal, free electrons largely hide the infrared lines.", "The lowest frequency is too near zero to tell whether the crystal would distort, since for such a vibration a real one under 60 cm⁻¹ can't be told from an imaginary one.", "Its harmonic spectrum, by frozen waves, has a mode of 34i cm⁻¹ at the zone-boundary point q = (0, 0, 1), so the crystal may distort at 0 K, and all of this is for the undistorted structure."]}, "run_times": {"this_property": ["r²SCAN relaxation in a fixed cell, 6 runs (8 atoms, 768 k-points): from 15 s (2 steps) to 43 s (5 steps) on 16 vCPUs (AMD EPYC), summing to 2.5 min.", "r²SCAN DFPT Γ-point phonons with their ground state, 3 runs (8 atoms, 768 k-points): 12 to 15 min each on 16 vCPUs (AMD EPYC), summing to 42 min.", "Together these used 12 vCPU-hours."]}}